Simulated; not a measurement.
{"material": "Cu(001) on NbN(001) (rock salt structure)", "family": "metal films on conducting carbides and nitrides", "design": {"metal": "Cu(001)", "substrate": "NbN(001)"}, "interface": "Cu(001) on NbN(001) (rock salt structure)", "metal_structure": "fcc", "model": "A clean film on a clean face, at 0 K. It is strained to a common cell with at least six of its atoms to a layer, and never to a smaller one or a multiple of that, even where the two lattices match, so it usually meets the face at many different sites. The work of adhesion is the work to part them, or twice the metal's surface energy if that is less. The contact angle follows from it by the Young–Dupré equation.", "method": "r²SCAN+rVV10 with PAW at 450 eV, in the DFT code. The learned potential PET-MAD searched for the face's reconstruction and the film's placing, and DFT relaxed the lowest that it found, with the ceramic's lower half held and the film's outer layers rigid. There is no dipole correction. Each material's crystal and surface energy, and an insulator's band edges, were calculated once beforehand, and aren't among this design's timed runs.", "check_against_measurements": {"summary": "The work of adhesion was compared with published wetting, mostly read at second hand (Samsonov 1980, Xiao 1996, Nicholas 1998, Frage 2002, and others). Nearly all is of liquid drops, whose works were divided by 0.78, the median ratio of the liquids' measured tensions to the calculated surface energies. Only six pairs on these crystals were scored, too few for a verdict. Changes between Ag, Cu, Co and Ni on TiN were 0.89 J/m² off, against 1.68 for predicting none. The one change of substrate was 2.7 J/m² off, against a single doubtful angle for Co on ZrN, so the least change is supported only for a change of metal. On TiN and TiC, Ag, Cu, Co and Sn came out 0.5 to 1.2 J/m² too high. Pairs that reacted in the laboratory or were disputed were left out, though some are allowed here, such as Co on TiC. The angle was not scored, and the height is unchecked. Those six are all on the rock salt structure. Two that were found later, Cu on Mo₂C and Ag on Ti₂SnC, were missed by 0.1 and 0.2 J/m². The second was calculated to wet fully, so its value is just twice silver's surface energy. The other structures are unchecked, as are films of Sb, Bi and compounds.", "properties": {"work of adhesion": {"bar": "missed, with an error in a change of 1.30 J/m² where at most 0.45 was allowed, on 4 independent changes where 8 were needed", "least_change_taken_as_resolved": "1.5 J/m²"}}}, "work_of_adhesion_J_per_m2": 2.16, "work_to_part_J_per_m2": 2.16, "work_to_part_before_sides_relax_J_per_m2": 2.65, "work_to_part_by_PET_MAD_J_per_m2": 1.35, "given_back_as_sides_relax_J_per_m2": {"film": 0.06, "ceramic": 0.43}, "contact_angle_degrees": 86, "metal_surface_energy_J_per_m2": 2.02, "ceramic_surface_energy_mean_of_both_faces_J_per_m2": 1.52, "first_layer_above_highest_ceramic_atom_angstrom": 2.33, "first_layer_to_nearest_ceramic_atom": {"Cu–N": {"least_angstrom": 2.32, "mean_angstrom": 2.73, "film_atoms": 8, "film_atoms_near_the_least": 4, "near_means_within_angstrom": 0.35}, "Cu–Nb": {"least_angstrom": 2.7, "mean_angstrom": 2.81, "film_atoms": 8, "film_atoms_near_the_least": 8, "near_means_within_angstrom": 0.35}}, "in_the_top_angstrom_of_a_cell_of_the_bare_face": "1 N and 1 Nb", "area_angstrom2": 48.5, "film_principal_strains": [-0.0224, -0.0224], "angle_as_laid_between_film_shortest_in_plane_bond_and_face_shortest_repeat_degrees": 18.4, "k_mesh": [4, 4, 1], "structure_relaxed_by_PET_MAD": {"cell_angstrom": [[3.113, 6.227, 0.0], [-6.227, 3.113, 0.0], [0.0, 0.0, 25.766]], "elements": ["N", "N", "N", "N", "N", "Nb", "Nb", "Nb", "Nb", "Nb", "N", "N", "N", "N", "N", "Nb", "Nb", "Nb", "Nb", "Nb", "N", "N", "N", "N", "N", "Nb", "Nb", "Nb", "Nb", "Nb", "N", "N", "N", "N", "N", "Nb", "Nb", "Nb", "Nb", "Nb", "Cu", "Cu", "Cu", "Cu", "Cu", "Cu", "Cu", "Cu", "Cu", "Cu", "Cu", "Cu", "Cu", "Cu", "Cu", "Cu", "Cu", "Cu", "Cu", "Cu", "Cu", "Cu", "Cu", "Cu", "Cu", "Cu", "Cu", "Cu", "Cu", "Cu", "Cu", "Cu"], "positions_angstrom": [[-1.573, 4.677, 5.5], [-1.573, 7.791, 5.5], [-4.687, 4.677, 5.5], [1.54, 4.677, 5.5], [-1.573, 1.564, 5.5], [-3.132, 3.12, 5.794], [-3.132, 6.233, 5.794], [3.095, 6.233, 5.794], [-0.018, 3.12, 5.794], [-0.018, 6.233, 5.794], [-3.114, 3.114, 7.846], [-3.114, 6.227, 7.846], [-0.0, 0.0, 7.846], [0.0, 3.114, 7.846], [-0.0, 6.227, 7.846], [-1.557, 4.67, 7.847], [-1.557, 7.784, 7.847], [-4.67, 4.67, 7.847], [1.557, 4.67, 7.847], [-1.557, 1.557, 7.847], [-1.514, 4.706, 10.078], [-1.669, 7.813, 10.06], [-4.638, 4.6, 10.026], [1.531, 4.782, 10.047], [-1.478, 1.692, 10.044], [-3.119, 3.06, 10.242], [-3.211, 6.249, 10.245], [-0.056, 0.068, 10.211], [0.141, 3.12, 10.196], [0.038, 6.418, 10.115], [-3.101, 3.164, 12.453], [-3.11, 6.322, 12.47], [-6.199, 3.132, 12.358], [-0.065, 3.118, 12.372], [-0.005, 6.19, 12.23], [-1.679, 4.777, 12.272], [-1.441, 7.818, 12.269], [-4.634, 4.739, 12.232], [1.522, 4.602, 12.257], [-1.596, 1.534, 12.251], [-1.456, 7.262, 14.918], [-1.042, 4.842, 14.913], [-4.851, 8.369, 14.895], [-3.579, 6.149, 14.532], [-3.266, 3.567, 14.52], [0.959, 7.671, 14.898], [-6.15, 5.849, 14.475], [-2.746, 9.494, 14.462], [-0.802, 8.667, 16.676], [-0.04, 6.255, 16.698], [-3.86, 10.126, 16.659], [-3.154, 7.813, 16.602], [-2.454, 5.486, 16.676], [-1.593, 3.137, 16.599], [-5.504, 6.96, 16.662], [-4.723, 4.695, 16.347], [-1.599, 7.033, 18.486], [-0.821, 4.698, 18.486], [-4.712, 8.59, 18.486], [-3.934, 6.255, 18.486], [-3.156, 3.92, 18.486], [0.736, 7.812, 18.486], [-6.269, 5.477, 18.486], [-2.377, 9.368, 18.486], [-0.821, 8.59, 20.266], [-0.042, 6.255, 20.266], [-3.934, 10.147, 20.266], [-3.156, 7.812, 20.266], [-2.377, 5.477, 20.266], [-1.599, 3.142, 20.266], [-5.491, 7.033, 20.266], [-4.712, 4.698, 20.266]]}, "structure_relaxed_by_DFT": {"cell_angstrom": [[3.113, 6.227, 0.0], [-6.227, 3.113, 0.0], [0.0, 0.0, 25.766]], "elements": ["N", "N", "N", "N", "N", "Nb", "Nb", "Nb", "Nb", "Nb", "N", "N", "N", "N", "N", "Nb", "Nb", "Nb", "Nb", "Nb", "N", "N", "N", "N", "N", "Nb", "Nb", "Nb", "Nb", "Nb", "N", "N", "N", "N", "N", "Nb", "Nb", "Nb", "Nb", "Nb", "Cu", "Cu", "Cu", "Cu", "Cu", "Cu", "Cu", "Cu", "Cu", "Cu", "Cu", "Cu", "Cu", "Cu", "Cu", "Cu", "Cu", "Cu", "Cu", "Cu", "Cu", "Cu", "Cu", "Cu", "Cu", "Cu", "Cu", "Cu", "Cu", "Cu", "Cu", "Cu"], "positions_angstrom": [[-1.573, 4.677, 5.5], [-1.573, 7.791, 5.5], [-4.687, 4.677, 5.5], [1.54, 4.677, 5.5], [-1.573, 1.564, 5.5], [-3.132, 3.12, 5.794], [-3.132, 6.233, 5.794], [3.095, 6.233, 5.794], [-0.018, 3.12, 5.794], [-0.018, 6.233, 5.794], [-3.114, 3.114, 7.846], [-3.114, 6.227, 7.846], [0.0, 0.0, 7.846], [0.0, 3.114, 7.846], [0.0, 6.227, 7.846], [-1.557, 4.67, 7.847], [-1.557, 7.784, 7.847], [-4.67, 4.67, 7.847], [1.557, 4.67, 7.847], [-1.557, 1.557, 7.847], [-1.55, 4.666, 10.07], [-1.686, 7.73, 10.053], [-4.648, 4.539, 10.065], [1.529, 4.81, 10.05], [-1.427, 1.575, 10.039], [-3.1, 2.966, 10.187], [-3.289, 6.209, 10.152], [0.038, -0.018, 10.194], [0.157, 3.13, 10.131], [-0.022, 6.403, 10.086], [-3.046, 3.202, 12.385], [-3.062, 6.328, 12.334], [-6.214, 3.104, 12.312], [-0.067, 3.126, 12.286], [0.023, 6.201, 12.175], [-1.687, 4.798, 12.237], [-1.383, 7.915, 12.263], [-4.654, 4.739, 12.285], [1.535, 4.514, 12.249], [-1.532, 1.54, 12.228], [-1.622, 7.04, 14.811], [-0.9, 4.721, 14.821], [-4.799, 8.516, 14.814], [-3.956, 6.209, 14.692], [-3.205, 3.831, 14.614], [0.71, 7.732, 14.801], [-6.329, 5.513, 14.624], [-2.495, 9.355, 14.568], [-0.883, 8.591, 16.543], [-0.091, 6.23, 16.624], [-3.956, 10.13, 16.538], [-3.203, 7.793, 16.559], [-2.453, 5.438, 16.562], [-1.651, 3.11, 16.553], [-5.535, 6.978, 16.566], [-4.767, 4.658, 16.472], [-1.648, 7.007, 18.396], [-0.87, 4.672, 18.396], [-4.762, 8.563, 18.396], [-3.983, 6.228, 18.396], [-3.205, 3.893, 18.396], [0.687, 7.785, 18.396], [-6.318, 5.45, 18.396], [-2.426, 9.342, 18.396], [-0.87, 8.563, 20.176], [-0.091, 6.228, 20.176], [-3.983, 10.12, 20.176], [-3.205, 7.785, 20.176], [-2.426, 5.45, 20.176], [-1.648, 3.115, 20.176], [-5.54, 7.007, 20.176], [-4.762, 4.672, 20.176]]}, "run_times": ["search of a film's placings with PET-MAD (72 atoms): 51 s on 16 vCPUs (Intel Xeon).", "r²SCAN+rVV10 relaxation of a slab, 5 runs (32 to 72 atoms): 24 to 614 s each on 16 vCPUs (AMD EPYC, Intel Xeon)."]}